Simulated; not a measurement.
{"material": "amorphous Lu₂Zr₂O₇ on GaN", "family": "amorphous insulators on GaN and silicon carbide", "design": {"channel": "GaN", "host": "Lu", "guest": "Zr", "share": 0.5, "nitrogen": 0}, "what": "one cell of amorphous Lu₂Zr₂O₇", "formula": "Lu18Zr18O63", "method": "Quenched from the melt with the learned potential PET-MAD, which also gave the vibrations, and relaxed with its cell in r²SCAN (our DFT code). The gap with vibrations is from one snapshot, so its difference from the gap at rest is noisy. A gap is at Γ. It passes over one filled level for every 20 anions, and up to as many empty ones that are spread over fewer than ten atoms. The optical permittivity is from r²SCAN in VASP.", "check_against_measurements": {"summary": "Barriers for holes were compared with 18 photoemission values from three groups, mostly of simple oxides on GaN. A change of insulator within one group's values was 0.63 eV off, against 1.03 eV for predicting no change, but among the metal oxides alone it was hardly better than predicting no change. Barriers for electrons failed the same check (1.6 eV off, no better than no change), and oxynitrides, the interface's own dipole and the other properties are unchecked.", "properties": {"barrier for holes": {"bar": "missed, with an error in a change of 0.63 eV, where 0.5 was allowed and predicting no change gives 1.03", "least_change_taken_as_resolved": "0.65 eV"}}, "failed": {"barrier for electrons": "an error in a change of 1.63 eV, against a bar of 0.50 and 1.60 for predicting no change"}}, "known_limit": "Against 12 measured cases on GaN and SiC, ten of this method's conduction edges were within about 0.8 eV, as often high as low. MgO's was about 3 eV too low, and that of an oxide of Al and Ti 1.5 eV too high. So a change in the barrier for electrons between insulators was no better than predicting none.", "caveats": ["By our own rule, a cell is partly crystallised if its cations' strongest Bragg peak is over half a perfect crystal's. Glassy ones have 0.15 to 0.4 of it, and some lie between.", "The hybrid's gaps of these glasses can miss those of real films by about 2 eV either way. Silica's is 9.9 eV against a measured 8.9 (Afanas'ev and Stesmans, 2000), and MgO's barriers on GaN are 2.3 eV for holes and 0.1 for electrons, against a measured 1.2 and 2.8 (Supardan and colleagues, 2019)."], "quench_ps": 14.4, "partly_crystallised": false, "density_g_cm3": 7.298, "optical_permittivity_zz": 4.142, "gap_ev": {"r2scan": 4.115, "hse06": 5.315, "dielectric_dependent_pbe0": 5.999, "dielectric_dependent_pbe0_with_vibrations": 5.566}, "cations": {"Lu": {"anions_around": 6.556, "median_bond_angstrom": 2.239}, "Zr": {"anions_around": 6.389, "median_bond_angstrom": 2.131}}, "largest_force_left_ev_angstrom": 0.033, "structure_from_learned_potential": {"lattice_angstrom": [[10.949, 0.0, 0.0], [0.0, 10.949, 0.0], [0.0, 0.0, 10.949]], "sites_fractional": [["O", 0.8329, 0.8666, 0.2251], ["Lu", 0.9588, 0.7356, 0.1115], ["Lu", 0.6327, 0.6288, 0.5935], ["O", 0.3755, 0.3875, 0.7685], ["O", 0.5797, 0.0262, 0.4126], ["O", 0.801, 0.58, 0.515], ["O", 0.6891, 0.2476, 0.1049], ["Lu", 0.6549, 0.16, 0.2808], ["O", 0.1151, 0.1614, 0.6869], ["O", 0.6171, 0.1509, 0.6289], ["Zr", 0.2585, 0.9133, 0.2531], ["O", 0.2254, 0.6661, 0.9018], ["O", 0.1079, 0.6053, 0.1516], ["O", 0.4164, 0.4694, 0.9846], ["O", 0.4692, 0.2847, 0.2708], ["Lu", 0.1174, 0.7876, 0.5423], ["O", 0.6646, 0.7779, 0.46], ["O", 0.3402, 0.1192, 0.606], ["Zr", 0.0372, 0.3085, 0.7884], ["O", 0.8322, 0.6256, 0.2278], ["O", 0.1379, 0.4402, 0.8967], ["Lu", 0.7538, 0.293, 0.5862], ["O", 0.9393, 0.5563, 0.9953], ["O", 0.4042, 0.2272, 0.0528], ["Zr", 0.7013, 0.9623, 0.5416], ["O", 0.8804, 0.2092, 0.7407], ["O", 0.8142, 0.1136, 0.5067], ["O", 0.6065, 0.4205, 0.646], ["Zr", 0.4414, 0.0474, 0.9913], ["Zr", 0.6985, 0.6177, 0.1081], ["Lu", 0.7608, 0.2061, 0.9333], ["Zr", 0.4812, 0.2371, 0.6987], ["O", 0.4819, 0.5772, 0.4726], ["O", 0.1255, 0.8767, 0.3686], ["O", 0.5891, 0.2783, 0.8555], ["O", 0.6871, 0.7235, 0.755], ["O", 0.8527, 0.1418, 0.2729], ["Lu", 0.5484, 0.4814, 0.8312], ["O", 0.8125, 0.9619, 0.7], ["O", 0.2914, 0.8822, 0.6154], ["O", 0.3105, 0.0717, 0.3551], ["Zr", 0.0314, 0.0892, 0.0255], ["Lu", 0.8521, 0.8085, 0.8066], ["O", 0.6713, 0.3172, 0.4082], ["Zr", 0.6999, 0.9122, 0.0849], ["Zr", 0.2992, 0.3204, 0.9288], ["Lu", 0.9674, 0.9812, 0.3119], ["O", 0.3156, 0.7742, 0.1381], ["Zr", 0.5174, 0.4069, 0.3965], ["Zr", 0.2091, 0.2423, 0.5319], ["O", 0.9873, 0.4135, 0.2492], ["Lu", 0.3403, 0.5174, 0.6171], ["O", 0.5931, 0.7612, 0.1556], ["O", 0.3726, 0.1484, 0.8356], ["Zr", 0.9723, 0.2591, 0.347], ["Zr", 0.9532, 0.068, 0.6229], ["O", 0.4628, 0.6311, 0.7267], ["O", 0.2168, 0.3817, 0.1084], ["O", 0.9937, 0.6927, 0.6935], ["O", 0.929, 0.3472, 0.502], ["Zr", 0.4147, 0.9778, 0.4924], ["Lu", 0.5071, 0.8167, 0.7854], ["O", 0.3891, 0.3387, 0.526], ["Zr", 0.031, 0.4174, 0.0735], ["O", 0.9457, 0.4629, 0.7535], ["Lu", 0.1998, 0.8433, 0.9809], ["O", 0.5887, 0.9377, 0.9261], ["Zr", 0.2326, 0.0101, 0.7396], ["Lu", 0.9832, 0.5255, 0.5713], ["O", 0.3487, 0.9145, 0.8697], ["Lu", 0.2801, 0.2171, 0.2174], ["Lu", 0.1494, 0.5314, 0.3319], ["Lu", 0.4721, 0.6875, 0.3015], ["O", 0.3337, 0.5542, 0.2723], ["O", 0.193, 0.6008, 0.5278], ["O", 0.9374, 0.2781, 0.9792], ["O", 0.0065, 0.6577, 0.4136], ["Lu", 0.5435, 0.3667, 0.0997], ["O", 0.0704, 0.9333, 0.6655], ["O", 0.8451, 0.0333, 0.002], ["Zr", 0.8314, 0.7192, 0.3912], ["O", 0.5818, 0.5176, 0.2345], ["O", 0.0722, 0.9139, 0.133], ["O", 0.0123, 0.774, 0.9271], ["O", 0.1538, 0.383, 0.6376], ["Lu", 0.2885, 0.5835, 0.0796], ["O", 0.2936, 0.0219, 0.0992], ["O", 0.1765, 0.3254, 0.37], ["O", 0.3802, 0.8394, 0.3758], ["O", 0.5374, 0.9154, 0.6268], ["O", 0.0581, 0.1251, 0.4585], ["O", 0.0824, 0.1579, 0.193], ["O", 0.1466, 0.2141, 0.9284], ["Zr", 0.0539, 0.607, 0.8513], ["O", 0.663, 0.4911, 0.9867], ["O", 0.1143, 0.9936, 0.8917], ["O", 0.8878, 0.886, 0.4714], ["O", 0.569, 0.0316, 0.1403], ["O", 0.7799, 0.7593, 0.001]]}, "structure_after_r2scan": {"lattice_angstrom": [[10.828, 0.042, 0.107], [0.042, 11.069, -0.022], [0.107, -0.022, 11.011]], "sites_fractional": [["O", 0.8282, 0.8642, 0.2181], ["Lu", 0.9598, 0.7358, 0.1119], ["Lu", 0.6283, 0.6242, 0.5911], ["O", 0.3764, 0.3843, 0.7709], ["O", 0.5859, 0.0247, 0.4111], ["O", 0.8049, 0.5821, 0.5217], ["O", 0.6876, 0.2483, 0.1043], ["Lu", 0.6522, 0.1593, 0.2761], ["O", 0.121, 0.1652, 0.6951], ["O", 0.623, 0.1513, 0.6291], ["Zr", 0.2517, 0.9145, 0.2506], ["O", 0.2249, 0.6656, 0.9039], ["O", 0.1042, 0.5999, 0.1529], ["O", 0.4159, 0.4688, 0.986], ["O", 0.4688, 0.2835, 0.2718], ["Lu", 0.1241, 0.7871, 0.5411], ["O", 0.6403, 0.7382, 0.4301], ["O", 0.3431, 0.1147, 0.6029], ["Zr", 0.0393, 0.3127, 0.7945], ["O", 0.8322, 0.625, 0.2251], ["O", 0.139, 0.4417, 0.9006], ["Lu", 0.7578, 0.2989, 0.587], ["O", 0.9369, 0.5572, 0.9979], ["O", 0.4069, 0.2267, 0.0525], ["Zr", 0.7034, 0.9825, 0.5511], ["O", 0.8811, 0.219, 0.7441], ["O", 0.8267, 0.1211, 0.5115], ["O", 0.61, 0.4228, 0.6456], ["Zr", 0.4415, 0.0483, 0.9893], ["Zr", 0.7021, 0.6155, 0.1025], ["Lu", 0.7615, 0.2051, 0.9333], ["Zr", 0.479, 0.2347, 0.6987], ["O", 0.4723, 0.5655, 0.4778], ["O", 0.1176, 0.8855, 0.3732], ["O", 0.5902, 0.2764, 0.8515], ["O", 0.691, 0.7332, 0.7414], ["O", 0.8517, 0.1418, 0.2769], ["Lu", 0.5488, 0.4775, 0.8318], ["O", 0.817, 0.9724, 0.7046], ["O", 0.2951, 0.8804, 0.6128], ["O", 0.3139, 0.0686, 0.3513], ["Zr", 0.0312, 0.0907, 0.0291], ["Lu", 0.8556, 0.8128, 0.8012], ["O", 0.6721, 0.311, 0.4101], ["Zr", 0.6966, 0.9067, 0.0819], ["Zr", 0.2996, 0.3211, 0.9335], ["Lu", 0.9526, 0.9771, 0.3135], ["O", 0.3027, 0.7788, 0.1321], ["Zr", 0.5187, 0.4032, 0.3965], ["Zr", 0.2119, 0.2429, 0.5333], ["O", 0.9864, 0.4076, 0.2515], ["Lu", 0.3379, 0.5127, 0.6208], ["O", 0.5894, 0.7555, 0.1488], ["O", 0.3732, 0.1465, 0.8335], ["Zr", 0.9748, 0.2567, 0.3511], ["Zr", 0.9601, 0.0778, 0.6314], ["O", 0.464, 0.6292, 0.7299], ["O", 0.2179, 0.3821, 0.1122], ["O", 0.9984, 0.6967, 0.695], ["O", 0.9325, 0.354, 0.502], ["Zr", 0.4151, 0.9735, 0.4845], ["Lu", 0.509, 0.817, 0.7801], ["O", 0.3932, 0.333, 0.5306], ["Zr", 0.0306, 0.4191, 0.0771], ["O", 0.9511, 0.4682, 0.7568], ["Lu", 0.1985, 0.8448, 0.9766], ["O", 0.588, 0.9345, 0.9236], ["Zr", 0.2355, 0.0101, 0.738], ["Lu", 0.9882, 0.5294, 0.5749], ["O", 0.3491, 0.9164, 0.8659], ["Lu", 0.2798, 0.2149, 0.2177], ["Lu", 0.1503, 0.5283, 0.3318], ["Lu", 0.4838, 0.6858, 0.3115], ["O", 0.3329, 0.5615, 0.2717], ["O", 0.1911, 0.5971, 0.5299], ["O", 0.9362, 0.2819, 0.9803], ["O", 0.0072, 0.6614, 0.4118], ["Lu", 0.5428, 0.3694, 0.1021], ["O", 0.0715, 0.9366, 0.6613], ["O", 0.8449, 0.0352, 0.003], ["Zr", 0.8235, 0.7115, 0.3898], ["O", 0.5864, 0.5131, 0.2366], ["O", 0.0693, 0.9164, 0.1342], ["O", 0.0117, 0.7753, 0.9274], ["O", 0.1568, 0.3828, 0.6394], ["Lu", 0.2891, 0.5877, 0.0821], ["O", 0.2925, 0.0237, 0.0976], ["O", 0.1809, 0.3249, 0.3715], ["O", 0.3746, 0.8373, 0.3702], ["O", 0.5405, 0.9144, 0.6207], ["O", 0.0646, 0.1312, 0.4667], ["O", 0.0831, 0.1577, 0.1963], ["O", 0.1478, 0.2169, 0.9347], ["Zr", 0.0536, 0.6081, 0.8543], ["O", 0.6634, 0.4888, 0.9851], ["O", 0.1127, 0.9979, 0.8905], ["O", 0.8556, 0.8833, 0.465], ["O", 0.5682, 0.0308, 0.1373], ["O", 0.7793, 0.757, 0.9952]]}, "run_times": ["r²SCAN and HSE06 on the channel's crystal in our DFT code (4 atoms): 11 s on 16 vCPUs (Intel Xeon).", "melt, quench and vibrations of the glass with PET-MAD, 6 runs (99 atoms): 1,345 to 3,132 s each on 4 vCPUs (AMD EPYC, Intel Xeon).", "r²SCAN relaxation of the glass in our DFT code, 6 runs (99 atoms): 239 to 642 s each on 16 vCPUs (AMD EPYC, Intel Xeon).", "levels of the glass in our DFT code, once with HSE06 and twice with dielectric-dependent PBE0, 6 runs (99 atoms): 578 to 1,385 s each on 16 vCPUs (AMD EPYC, Intel Xeon).", "melt and quench of the insulator on the channel with PET-MAD, 10 runs (287 atoms): 1,192 to 1,655 s each on 16 vCPUs (AMD EPYC).", "r²SCAN relaxation of the stack in our DFT code, 10 runs (377 atoms): 521 to 1,500 s each on 16 vCPUs (Intel Xeon)."]}